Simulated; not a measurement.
{"formula": "CeCoSi2", "space_group": "Cmcm", "property": "orbital make-up of the electronic states", "method": {"name": "r²SCAN, with Löwdin's projections of the states", "program": "our DFT code", "known_error": "In our tests on 61 crystals, our DFT code and VASP agreed within 0.05 eV on a centre and 1 point on a share nine times in ten, but another choice of orbitals often changes a share by 10 to 60% of itself, and typically moves a centre by 0.1 eV, or by 0.3 for an early metal's d and 0.7 for a metal's p."}, "notes": ["Our DFT code projects the states on free atoms' orbitals, made orthogonal by Löwdin's method, and our own script averages over energy, so counts and shares are approximate.", "A shell's centre is the mean energy of the middle 80% of its filled states, over all its element's atoms, and its marks are the means around their 10% and 90% points. Its count includes its share of the bonds, so a formally empty shell has one too.", "Energies are from the Fermi level, and states are counted down to −12 eV, or −17 for Ce 5d and Si 3p. A shell may have gaps between its marks, so its centre is a mean and needn't be a level. Weight in a distant band can pull a mark far out, and the centre too.", "Densities of states are of both spins, and are converged to about 5%, except beside narrow peaks and in dips. Those at the Fermi level are averaged over about 0.1 eV, so beside a steep edge they take in its tail.", "The rest of the states lies in shells that aren't named, such as most elements' outer s, or in no orbital, as between the atoms. Most metals' empty p shells aren't projected on, so their neighbours' counts and shares take in part of that weight.", "The d shell of Ce is wide enough to take in part of the neighbours' states, so its weight in the filled states and at the Fermi level can be too high.", "These states are calculated without spin–orbit coupling, which would split Ce 4f.", "The remaining notes are on the crystal's structure and ground state.", "r²SCAN leaves the 4f electron of trivalent Ce at the Fermi level, which can make an insulator a metal. A partly filled 4f shell has several states in r²SCAN, and a calculation can end in one that is up to 0.1 eV per atom above the lowest."], "caution": "The crystal's structure or ground state is in some doubt; see the notes after the results.", "values": {"filled_shells": {"Ce 5d": {"electrons_per_atom": 2.6, "centre_eV": -2.82, "lower_mark_eV": -8.0, "upper_mark_eV": -0.5}, "Ce 4f": {"electrons_per_atom": 1.0, "centre_eV": -0.69, "lower_mark_eV": -2.7, "upper_mark_eV": -0.1}, "Co 3d": {"electrons_per_atom": 8.0, "centre_eV": -1.72, "lower_mark_eV": -3.5, "upper_mark_eV": -0.6}, "Si 3p": {"electrons_per_atom": 2.7, "centre_eV": -3.23, "lower_mark_eV": -6.9, "upper_mark_eV": -0.8}}, "states_at_the_fermi_level_per_eV_per_atom": 0.8, "mean_states_per_eV_per_atom_in_ranges_from_the_fermi_level": {"−1.5 to 0 eV": 1.16, "−0.3 to 0 eV": 0.84, "0 to 0.3 eV": 0.78, "0 to 1.5 eV": 2.41}, "shares_at_the_fermi_level_percent": {"Ce 4f": 50, "Co 3d": 18, "Ce 5d": 15, "Si 3p": 12, "the rest": 6}, "states_at_the_fermi_level_per_eV_per_atom_of_its_element": {"Ce 5d": 0.47, "Ce 4f": 1.59, "Co 3d": 0.59, "Si 3p": 0.19}}, "structure": {"cell": {"a": 4.051, "b": 16.366, "c": 4.006}, "sites": [["Ce", "4c", 0, 0.1098, 0.25], ["Co", "4c", 0, 0.3214, 0.25], ["Si", "4c", 0, 0.4589, 0.25], ["Si", "4c", 0, 0.7503, 0.25]], "relaxed_in": "r²SCAN", "starting_structure": "a calculated one from the Materials Project"}, "ground_state": {"method": "r²SCAN", "program": "our DFT code", "energy_above_hull_meV_per_atom": 0, "magnetic_order": "antiferromagnetic", "kind_of_order_is_decided_in_this_method": false}, "notes_on_the_results": {"notes": ["Within 1.5 eV of the Fermi level the density of states, per eV and atom and averaged over about 0.1 eV, is highest (6.39) at +0.85 eV. It stays above half of that from +0.53 to +1.03 eV. Within 1.5 eV of the Fermi level it is lowest (0.49) at the upper end of that range.", "The remaining notes are on the crystal's structure and ground state.", "The magnetic order is undecided, since the lowest states are too close to rank with confidence. DFT often gives a metal weak moments that the real one lacks, so this one's may not be real."]}, "run_times": {"this_property": ["Our DFT code, r²SCAN single point with density of states (16 atoms, 243 k-points, 1,024-point k-mesh for the density of states, spin-polarised): 83 s on 16 vCPUs (AMD EPYC)."]}}